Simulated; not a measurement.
{"formula": "Cr2MnCo", "space_group": "P4mm", "property": "plasma frequency and Fermi velocity", "method": {"name": "r²SCAN", "program": "The DFT code and BoltzTraP2 26.3.1", "known_error": "In our tests on 28 metals, its plasma frequencies missed the measured ones by 13% in the median and were mostly too high, most of all in the magnets Fe and FeSn, at 1.7 and 2.6 times the measured."}, "notes": ["BoltzTraP2 interpolated the bands from 864 irreducible k-points. The sums over the Fermi surface are at 300 K, without spin–orbit coupling. The plasma frequency is Drude's, unscreened. All electrons are taken to have one mean free path λ, which isn't calculated. Correlations that make electrons heavier are left out.", "These are the figures of the magnetic order that is given, and can change much with that order.", "The remaining notes are on the crystal's structure and ground state.", "r²SCAN puts the magnetic metals Cr, Fe and Co too low in energy beside many of their compounds, so one that has been made can seem unstable, most of all where that element is among its competing phases.", "r²SCAN can give a metal moments that are too large, or that the real one lacks, and can choose the wrong order.", "r²SCAN's large moments on Cr made several metals' volumes over 5% too large in our tests."], "structure": {"cell": {"a": 2.938, "c": 5.753}, "sites": [["Cr", "1a", 0, 0, 0], ["Cr", "1b", 0.5, 0.5, 0.2595], ["Mn", "1a", 0, 0, 0.5216], ["Co", "1b", 0.5, 0.5, 0.767]], "relaxed_in": "r²SCAN", "starting_structure": "a calculated one from the Alexandria database"}, "values": {"plasma_frequency_eV": 1.98, "rms_fermi_velocity_1e5_m_per_s": 2.22, "resistivity_times_mean_free_path_1e-16_ohm_m2": 36.6, "lowest_plasma_frequency_eV": 1.92, "highest_plasma_frequency_eV": 2.0, "resistivity_times_mean_free_path_along_best_axis_1e-16_ohm_m2": 35.1, "resistivity_times_mean_free_path_along_worst_axis_1e-16_ohm_m2": 40.0, "spin_polarisation_of_current_percent": -15}, "ground_state": {"method": "r²SCAN", "program": "dft", "energy_above_hull_meV_per_atom": 93, "magnetic_order": "ferrimagnetic"}, "notes_on_the_results": {"notes": ["The plasma frequency is 2.00 eV in the ab plane and 1.92 along c, with a root mean square of 1.98.", "The resistivity times λ is 35.1 × 10⁻¹⁶ Ω m² in the ab plane and 40.0 along c, with a harmonic mean of 36.6.", "The mean plasma frequency is 1.28 eV for the majority spin and 1.50 eV for the minority spin, which add in squares. In these sums the two spins have 0.33 and 0.04 states per eV and atom, with root-mean-square velocities of 1.54 and 4.89 × 10⁵ m/s. With one relaxation time, the current's spin polarisation is 15%, in favour of the minority spin."]}, "run_times": {"this_property": ["r²SCAN single point with band energies (4 atoms, 4,096 k-points, bands at 147 k-points, spin-polarised): 71 s on 4 vCPUs (Intel Xeon).", "r²SCAN single point with band energies, 4 runs (4 atoms, 4,096 k-points, spin-polarised): from 11 s (bands at 864 k-points) to 30 s (bands at 320 k-points) on 16 vCPUs, summing to 83 s.", "BoltzTraP2, band interpolation and Boltzmann transport, 3 runs (4 atoms): from 7 s (9 bands, 147 irreducible k-points) to 9 s (9 bands, 864 irreducible k-points) on 4 vCPUs (AMD EPYC), summing to 23 s.", "Together these used 28 vCPU-minutes."]}}